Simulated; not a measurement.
{"material": "amorphous SiO₂/largely crystalline HfO₂ with an oxide layer of 75% Al and 25% Ba", "family": "dipole layers between amorphous silica and largely crystalline hafnia", "design": {"dopant": "Ba", "codopant": "Al", "share": 75}, "added_cations_1e14_per_cm2": {"Al": 5.44, "Ba": 1.81}, "method": "Learned potentials made this structure. NEP89 quenched the two films, and PET-MAD relaxed them, and then, with every mass set to 25 u, melted the middle of the stack at 5000 K, held it at 3200 K for 4.5 ps, cooled it to 1400 K in 9 ps and then to 100 K, and relaxed it. r²SCAN at 500 eV (PAW, Γ point, dipole correction) then relaxed it for up to 12 steps, towards 0.12 eV/Å. Atoms tagged 0 stayed where the potentials put them, and those tagged 2 moved as one body. The undoped stacks' and crystalline oxides' values were calculated beforehand in the DFT code, with the same PAW files. A threshold shift is the vacuum step of a blank, which is the same stack with a layer of HfO₂, less this stack's.", "check_against_measurements": "This method missed its check: for six elements, differences between mean shifts were 0.32 V off, where 0.25 was allowed and predicting no change gives 0.44. That supports a large change's direction, and not its size. The other quantities are unchecked. Measured with Al alone, in other stacks: +40 mV for each 10¹⁴/cm² (Suarez-Segovia et al., IEEE Electron Device Letters), and +0.12 V for 0.56 nm of its oxide (Zheng et al., IEEE Transactions on Electron Devices, 2022). No measured shift was compared for Ba.", "limits": "There is no silicon channel, gate metal or fixed charge, and the layer was put at the interface by hand. The potentials have no explicit long-range electrostatics. PET-MAD's energies favour large dipoles more than r²SCAN's do, so it probably exaggerates differences between layers. The slab's free faces can set its gap. The melt's height is fixed by an assumed volume for each oxide, which the added thickness mostly repeats.", "note": "This is one small glass. Its step scatters from glass to glass by 0.6 to 1.2 V, depending on the layer, so only the mean of many is a prediction. A state's shares are as the DFT code divides it among the atoms, and another division would give other shares.", "zero_of_the_shifts": "The blank only adds HfO₂ to HfO₂, which should shift nothing, yet its vacuum step lies 0.26 ± 0.05 V from that of the stack with no layer, for an unknown cause. So the zero of these shifts is unsure by about that much, and those from the blank were mostly more negative than the measured ones.", "threshold_shift_of_all_cells_V": {"mean": -0.43, "standard_error": 0.08, "cells": 127, "mean_from_the_stack_with_no_layer": -0.165}, "r2SCAN": {"vacuum_step_hafnia_less_silica_eV": -0.636, "slab_gap_eV": 4.329, "highest_filled_state_shares": {"Si": 0.0, "O": 0.93, "Hf": 0.04, "Al": 0.02, "Ba": 0.0}, "lowest_empty_state_shares": {"Si": 0.0, "O": 0.4, "Hf": 0.6, "Al": 0.0, "Ba": 0.0}, "threshold_shift_V": -0.782, "largest_force_left_eV_per_angstrom": 0.098, "dopants": {"Al": {"effective_coordination_number": 4.06, "oxygen_bond_angstrom": 1.773, "share_of_its_oxygens_on_Si": 0.26, "share_of_its_oxygens_on_Hf": 0.58}, "Ba": {"effective_coordination_number": 5.76, "oxygen_bond_angstrom": 2.715, "share_of_its_oxygens_on_Si": 0.57, "share_of_its_oxygens_on_Hf": 0.21}}, "Si_O_Si_bridges": 45, "oxygens_on_one_Si": 6, "O_O_bonds": 0}, "structure_from_the_learned_potentials": {"cell_angstrom": [10.5, 10.5, 29.0], "elements": "Si O O Si Si Si Si O O Si Si O Si O O O O O O Si O O Si O O O O Si O Si O Si O O O O O O Si O O O Si O Si O Si Si O Si O Si Si O O Si O O O O O O O Si O Si O O O O O O O O O Hf Hf Hf O O O Hf O Hf O Hf O Hf Hf Hf O O O Hf O O Hf Hf O O Hf Hf O O O Hf O O Hf O O Hf O O O O O Hf Hf O O Hf O O Hf O O Hf Hf O O O O O O O O O O O Hf O O O Al O O O O O O O Ba O Al Al Al O Al Al O Ba O", "tags": "0001100000110101011101100110010111110111010011111000110111100100101010101212122222122221221121121121212111221112112121221122122221112112112111221111111111111111111", "positions_angstrom": [[0.76, 0.581, 5.984], [4.452, 4.374, 8.15], [8.65, 3.185, 6.874], [3.325, 3.627, 12.301], [9.954, 4.788, 10.591], [4.683, 7.5, 6.684], [5.706, 1.906, 6.077], [0.191, 9.733, 6.691], [2.17, 0.05, 5.332], [8.631, 1.666, 6.284], [6.124, 7.001, 10.625], [4.564, 6.984, 10.303], [9.533, 9.768, 7.834], [9.851, 4.289, 13.749], [4.379, 6.017, 6.071], [0.064, 3.47, 11.313], [1.183, 1.844, 6.91], [1.719, 0.186, 10.98], [8.636, 5.248, 11.382], [6.944, 1.731, 12.698], [5.341, 3.475, 5.812], [5.64, 10.092, 9.415], [7.345, 4.71, 12.151], [3.704, 10.429, 7.587], [3.813, 7.754, 8.04], [4.216, 10.152, 11.594], [0.452, 6.049, 10.875], [9.352, 4.511, 7.477], [2.787, 3.875, 6.174], [0.378, 3.43, 12.916], [4.206, 8.718, 5.694], [9.722, 0.775, 13.164], [10.351, 10.125, 9.16], [4.38, 4.275, 13.29], [5.697, 1.794, 13.649], [6.728, 0.55, 11.601], [7.197, 1.58, 5.534], [6.359, 8.445, 11.359], [3.2, 4.368, 9.219], [6.215, 5.709, 11.57], [8.646, 0.603, 7.527], [3.548, 4.109, 10.767], [1.56, 3.396, 7.121], [2.054, 3.38, 8.666], [3.243, 7.195, 9.448], [1.898, 4.059, 13.005], [0.96, 7.468, 11.465], [3.198, 0.836, 11.057], [2.223, 7.926, 10.491], [7.62, 7.162, 7.832], [9.89, 1.242, 5.291], [4.726, 0.668, 8.617], [5.767, 9.912, 11.034], [3.196, 1.99, 12.188], [8.622, 8.436, 7.83], [0.18, 10.153, 10.706], [7.109, 6.872, 9.346], [3.81, 1.44, 9.702], [7.54, 10.331, 18.135], [9.582, 4.357, 9.073], [0.354, 4.46, 6.842], [10.393, 8.653, 11.222], [4.675, 0.869, 5.357], [4.265, 4.461, 6.526], [9.692, 0.589, 11.547], [3.661, 10.243, 5.962], [2.51, 5.818, 9.082], [8.454, 5.859, 7.248], [1.192, 7.567, 13.097], [5.608, 1.663, 7.694], [7.134, 3.132, 11.869], [6.298, 7.531, 6.946], [4.316, 5.146, 20.011], [6.569, 1.553, 23.706], [9.177, 7.185, 14.523], [5.131, 1.552, 22.181], [0.637, 4.968, 18.086], [10.386, 5.047, 22.176], [6.243, 10.3, 21.894], [9.014, 5.046, 23.645], [3.717, 6.807, 21.701], [10.381, 1.551, 22.178], [2.041, 6.456, 18.192], [5.128, 8.553, 22.186], [3.715, 10.305, 21.698], [7.716, 10.3, 23.279], [8.975, 3.291, 21.693], [3.63, 6.977, 19.416], [7.719, 6.799, 23.279], [7.719, 3.296, 23.277], [2.361, 1.562, 19.979], [10.242, 5.019, 19.998], [3.758, 8.557, 23.658], [8.915, 5.422, 15.188], [7.598, 2.891, 17.738], [8.969, 6.801, 21.694], [3.472, 10.351, 19.608], [8.95, 10.265, 19.571], [1.317, 8.552, 23.706], [3.44, 1.471, 15.344], [2.466, 6.801, 23.283], [8.704, 3.254, 19.499], [6.252, 3.3, 21.885], [2.584, 0.461, 17.705], [7.67, 5.02, 19.441], [3.729, 3.268, 19.558], [1.002, 3.299, 21.886], [6.574, 5.047, 23.706], [1.038, 1.62, 18.484], [0.167, 5.081, 16.182], [5.195, 3.361, 18.231], [2.468, 3.299, 23.28], [2.345, 8.698, 19.302], [0.925, 8.315, 15.933], [0.995, 6.801, 21.893], [2.168, 3.56, 18.304], [0.993, 10.302, 21.892], [8.777, 6.646, 19.652], [2.464, 10.302, 23.282], [9.01, 8.551, 23.649], [10.175, 3.117, 18.081], [6.273, 8.7, 18.285], [3.759, 1.552, 23.655], [3.724, 3.298, 21.697], [6.302, 1.463, 18.4], [6.244, 6.802, 21.895], [1.322, 5.049, 23.706], [10.38, 8.552, 22.178], [5.135, 5.049, 22.182], [6.64, 8.311, 16.442], [4.907, 1.528, 20.021], [10.173, 8.538, 20.01], [8.965, 10.302, 21.692], [7.688, 1.557, 19.938], [9.928, 6.839, 18.023], [6.57, 8.55, 23.709], [4.909, 10.232, 18.188], [4.718, 7.262, 17.765], [1.317, 1.555, 23.707], [10.459, 10.303, 18.103], [0.769, 8.375, 17.995], [10.189, 1.48, 20.049], [3.763, 5.05, 23.651], [9.009, 1.546, 23.652], [4.046, 0.268, 16.599], [7.662, 8.291, 19.638], [5.458, 3.85, 15.672], [3.997, 9.203, 15.735], [10.208, 9.95, 13.92], [7.445, 5.376, 16.494], [4.854, 8.555, 20.073], [4.786, 6.535, 14.869], [2.279, 5.954, 14.975], [0.411, 1.878, 13.436], [5.02, 2.204, 15.178], [10.462, 8.292, 14.433], [6.458, 4.123, 17.177], [5.644, 1.212, 16.465], [5.05, 7.816, 15.997], [5.537, 5.056, 14.393], [8.29, 1.385, 13.553], [2.484, 10.239, 13.967], [7.218, 4.985, 13.76]]}, "structure_after_r2SCAN": {"cell_angstrom": [10.5, 10.5, 29.0], "elements": "Si O O Si Si Si Si O O Si Si O Si O O O O O O Si O O Si O O O O Si O Si O Si O O O O O O Si O O O Si O Si O Si Si O Si O Si Si O O Si O O O O O O O Si O Si O O O O O O O O O Hf Hf Hf O O O Hf O Hf O Hf O Hf Hf Hf O O O Hf O O Hf Hf O O Hf Hf O O O Hf O O Hf O O Hf O O O O O Hf Hf O O Hf O O Hf O O Hf Hf O O O O O O O O O O O Hf O O O Al O O O O O O O Ba O Al Al Al O Al Al O Ba O", "tags": "0001100000110101011101100110010111110111010011111000110111100100101010101212122222122221221121121121212111221112112121221122122221112112112111221111111111111111111", "positions_angstrom": [[0.76, 0.581, 5.984], [4.452, 4.374, 8.15], [8.65, 3.185, 6.874], [3.395, 3.54, 12.304], [10.031, 4.707, 10.598], [4.683, 7.5, 6.684], [5.706, 1.906, 6.077], [0.191, 9.733, 6.691], [2.17, 0.05, 5.332], [8.631, 1.666, 6.284], [6.186, 6.918, 10.627], [4.648, 6.807, 10.234], [9.533, 9.768, 7.834], [9.915, 4.095, 13.745], [4.379, 6.017, 6.071], [0.135, 3.362, 11.284], [1.183, 1.844, 6.91], [1.771, 0.087, 10.964], [8.748, 5.18, 11.433], [7.062, 1.632, 12.692], [5.341, 3.475, 5.812], [5.662, 10.087, 9.387], [7.452, 4.635, 12.186], [3.704, 10.429, 7.587], [3.813, 7.754, 8.04], [4.28, 10.101, 11.574], [0.571, 5.935, 10.892], [9.352, 4.511, 7.477], [2.787, 3.875, 6.174], [0.464, 3.291, 12.889], [4.206, 8.718, 5.694], [9.826, 0.631, 13.203], [10.346, 10.096, 9.168], [4.48, 4.149, 13.284], [5.805, 1.666, 13.635], [6.82, 0.483, 11.561], [7.197, 1.58, 5.534], [6.365, 8.387, 11.32], [3.211, 4.346, 9.229], [6.333, 5.652, 11.597], [8.646, 0.603, 7.527], [3.574, 4.059, 10.771], [1.56, 3.396, 7.121], [2.054, 3.38, 8.666], [3.308, 7.134, 9.447], [1.965, 3.964, 13.003], [1.059, 7.363, 11.48], [3.232, 0.766, 11.062], [2.347, 7.846, 10.549], [7.62, 7.162, 7.832], [9.89, 1.242, 5.291], [4.726, 0.668, 8.617], [5.823, 9.873, 11.001], [3.247, 1.907, 12.198], [8.622, 8.436, 7.83], [0.234, 10.043, 10.702], [7.167, 6.825, 9.344], [3.814, 1.417, 9.711], [7.76, 10.046, 18.175], [9.582, 4.357, 9.073], [0.354, 4.46, 6.842], [10.483, 8.518, 11.158], [4.675, 0.869, 5.357], [4.265, 4.461, 6.526], [9.748, 0.425, 11.592], [3.661, 10.243, 5.962], [2.524, 5.793, 9.06], [8.454, 5.859, 7.248], [1.29, 7.479, 13.103], [5.608, 1.663, 7.694], [7.255, 3.052, 11.892], [6.298, 7.531, 6.946], [4.522, 4.868, 20.027], [6.798, 1.269, 23.739], [9.368, 6.989, 14.585], [5.36, 1.268, 22.214], [0.844, 4.697, 18.101], [10.615, 4.763, 22.209], [6.472, 10.017, 21.927], [9.242, 4.762, 23.678], [3.946, 6.523, 21.734], [10.61, 1.267, 22.211], [2.252, 6.189, 18.196], [5.357, 8.269, 22.219], [3.944, 10.021, 21.731], [7.945, 10.016, 23.312], [9.204, 3.008, 21.726], [3.846, 6.699, 19.436], [7.948, 6.515, 23.312], [7.948, 3.012, 23.31], [2.579, 1.276, 20.04], [10.476, 4.75, 20.02], [3.986, 8.273, 23.691], [9.088, 5.223, 15.234], [7.813, 2.617, 17.766], [9.198, 6.518, 21.727], [3.706, 10.077, 19.644], [9.175, 9.988, 19.602], [1.546, 8.268, 23.739], [3.629, 1.234, 15.393], [2.695, 6.518, 23.316], [8.924, 2.973, 19.537], [6.481, 3.016, 21.918], [2.826, 0.223, 17.756], [7.897, 4.732, 19.507], [3.955, 2.989, 19.592], [1.231, 3.015, 21.918], [6.803, 4.764, 23.739], [1.268, 1.362, 18.542], [0.354, 4.826, 16.189], [5.407, 3.078, 18.247], [2.697, 3.015, 23.313], [2.571, 8.426, 19.331], [1.105, 8.13, 15.958], [1.224, 6.517, 21.926], [2.378, 3.297, 18.373], [1.222, 10.018, 21.925], [9.001, 6.356, 19.69], [2.693, 10.019, 23.315], [9.238, 8.267, 23.682], [10.394, 2.844, 18.114], [6.492, 8.422, 18.318], [3.988, 1.268, 23.688], [3.953, 3.014, 21.73], [6.531, 1.182, 18.422], [6.473, 6.518, 21.928], [1.551, 4.765, 23.739], [10.609, 8.268, 22.211], [5.364, 4.765, 22.215], [6.825, 8.061, 16.461], [5.134, 1.242, 20.043], [10.407, 8.254, 20.031], [9.194, 10.018, 21.725], [7.905, 1.276, 19.965], [10.147, 6.564, 18.049], [6.798, 8.267, 23.742], [5.133, 9.954, 18.199], [4.918, 6.997, 17.785], [1.546, 1.271, 23.74], [10.685, 10.034, 18.153], [0.982, 8.103, 18.055], [10.407, 1.208, 20.086], [3.992, 4.766, 23.684], [9.238, 1.262, 23.684], [4.257, 0.014, 16.63], [7.894, 8.001, 19.657], [5.652, 3.608, 15.687], [4.168, 8.958, 15.752], [10.326, 9.816, 13.976], [7.667, 5.103, 16.574], [5.078, 8.273, 20.091], [4.922, 6.304, 14.925], [2.401, 5.833, 14.994], [0.526, 1.738, 13.406], [5.205, 1.962, 15.218], [10.594, 8.153, 14.493], [6.663, 3.837, 17.197], [5.862, 0.948, 16.465], [5.226, 7.58, 16.038], [5.655, 4.835, 14.431], [8.389, 1.255, 13.567], [2.651, 10.039, 13.995], [7.324, 4.87, 13.794]]}, "run_times": ["melt and quench of 2 cells with the learned potential PET-MAD, 64 runs (163 atoms): 2,420 to 5,878 s each on 4 vCPUs (AMD EPYC, Intel Xeon).", "r²SCAN relaxation, 127 runs (163 atoms): 106 to 1,000 s each on 16 vCPUs (AMD EPYC, Intel Xeon).", "HSE06 single point, 4 runs (163 atoms): 404 to 1,352 s each on 16 vCPUs (AMD EPYC, Intel Xeon)."]}